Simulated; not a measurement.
{"formula": "Ca6MgCu2", "space_group": "Immm", "property": "relaxed structure and formation energy", "method": {"name": "r²SCAN", "program": "dft", "known_error": "On alloys and other crystals with few anions or none in our tests, it missed measured formation enthalpies by 0.05 eV per atom and volumes by 1.5% on average. Its competing phases and elements may have used any of our builds. Put on one zero, their energies agreed within 0.13 meV per atom in nine of ten, but about one magnetic run in fifty ended in another state."}, "notes": ["A learned potential took the relaxation's first steps, and DFT finished it. No distortion of lower symmetry was looked for, except any that an order of spins or orbitals brings, so the crystal may be unstable against one.", "The hull is built from a list of measured and predicted phases of these elements, in the same method. Most of those were relaxed by a learned potential and then loosely by DFT, which in a few left the potential's cell as it was.", "In our tests the cohesive energies of 22 transition metals missed by 0.4 eV per atom on average, and a compound carries its elements' errors in proportion.", "The states at the Fermi level are averaged over about 0.1 eV.", "A label such as Ca1 counts that element's sites, in the structure's order.", "The formation energy is relative to fcc Ca, hcp Mg and fcc Cu.", "Our list of phases has no other structure of this formula, so none was compared."], "structure": {"cell": {"a": 9.904, "b": 10.198, "c": 11.12}, "sites": [["Ca", "8l", 0, 0.196, 0.2438], ["Ca", "8m", 0.3178, 0, 0.3339], ["Ca", "8n", 0.2909, 0.1818, 0], ["Mg", "2a", 0, 0, 0], ["Mg", "2c", 0.5, 0.5, 0], ["Cu", "4g", 0, 0.3077, 0], ["Cu", "4j", 0.5, 0, 0.1127]], "relaxed_in": "r²SCAN", "before_relaxation": {"source": "a calculated one from the Alexandria database", "space_group": "Immm", "cell": {"a": 9.891, "b": 10.144, "c": 11.185}, "sites": [["Ca", "8l", 0, 0.1964, 0.2443], ["Ca", "8m", 0.3156, 0, 0.3334], ["Ca", "8n", 0.2905, 0.1832, 0], ["Mg", "2a", 0, 0, 0], ["Mg", "2c", 0.5, 0.5, 0], ["Cu", "4g", 0, 0.3113, 0], ["Cu", "4j", 0.5, 0, 0.1152]]}}, "values": {"formation_energy_eV_per_atom": -0.05, "energy_above_hull_meV_per_atom": 28, "cohesive_energy_eV_per_atom": 2.49, "band_gap_eV": 0.0, "states_at_fermi_level_per_eV_per_atom": 0.92, "unenhanced_sommerfeld_coefficient_mJ_per_K2_per_mol_of_atoms": 2.16, "density_g_per_cm3": 2.32, "volume_Å3_per_atom": 31.2, "magnetic_order": "none", "dimensions_of_bonding": 3, "is_polar": false, "nearest_neighbours_Å": {"Cu–Cu": 2.51, "Ca–Cu": 2.94, "Mg–Cu": 3.14, "Ca–Mg": 3.37}, "neighbours": {"Ca1": "2 Cu at 2.94 and 3.49 Å, 2 Mg at 3.37 and 3.48 Å and 9 Ca at 3.69 to 4.00 Å", "Ca2": "3 Cu (1 at 3.05 and 2 at 3.24 Å), 8 Ca at 3.61 to 3.89 Å and 1 Mg at 3.65 Å", "Ca3": "3 Cu (2 at 3.05 and 1 at 3.15 Å), 2 Mg at 3.43 and 3.85 Å and 7 Ca at 3.71 to 3.96 Å", "Mg1": "2 Cu at 3.14 Å and 8 Ca (4 at 3.37 and 4 at 3.43 Å)", "Mg2": "12 Ca (4 at 3.48, 4 at 3.65 and 4 at 3.85 Å) [icosahedron]", "Cu1": "8 Ca (2 at 2.94, 2 at 3.15 and 4 at 3.24 Å) and 1 Mg at 3.14 Å", "Cu2": "1 Cu at 2.51 Å and 8 Ca (6 at 3.05 and 2 at 3.49 Å)"}, "lowest_mixture_of_other_formulas": [{"formula": "Ca2Cu", "space_group": "Pnma", "share_of_atoms": 0.667, "formation_energy_eV_per_atom": -0.084, "structure_is_from": "the Materials Project"}, {"formula": "CaMg2", "space_group": "P6_3/mmc", "share_of_atoms": 0.167, "formation_energy_eV_per_atom": -0.131, "structure_is_from": "the Materials Project"}, {"formula": "Ca", "share_of_atoms": 0.167}], "energy_above_that_mixture_meV_per_atom": 28}, "notes_on_the_results": {"notes": ["The relaxed crystal is itself among the listed phases, one from Alexandria.", "No moments survive from a start with parallel spins. The first, coarse run had moments, which died in the relaxation."]}, "run_times": {"relaxation_and_ground_state": ["The learned potential PET-MAD, first guess at the structure, which DFT may not use (18 atoms): 19 s on 4 vCPUs (Intel Xeon).", "r²SCAN single point, 2 runs (18 atoms): 26 s (72 k-points, light settings) and 36 s (16 k-points, spin-polarised) on 4 vCPUs (Intel Xeon).", "r²SCAN single point, 2 runs (18 atoms): 9 s (192 k-points) and 30 s (72 k-points, spin-polarised, light settings) on 16 vCPUs.", "r²SCAN relaxation, 2 runs (18 atoms, 72 k-points, spin-polarised, 4 steps): 48 s to 1.7 min each on 16 vCPUs.", "r²SCAN single point with band energies (18 atoms, 96 k-points, bands at 90 k-points): 42 s on 16 vCPUs (Intel Xeon).", "Together these used 68 vCPU-minutes."]}}